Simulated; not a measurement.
{"formula": "KTlO2", "space_group": "R-3m", "property": "point defect", "of": {"defect": "O vacancy"}, "method": {"name": "DD-RSH-CAM supercell at one k-point, with the atoms held where r²SCAN left them after a search in PBEsol, and corrected for its size", "program": "VASP 6.6.1, with our DFT code for the band gap and the permittivities, and pydefect 0.10.1 for the correction", "known_error": "Seven anion vacancies' levels were 0.2 eV from measured ones on average."}, "notes": ["Charges from +2 to 0 were calculated, in a supercell of 64 atoms whose images lie 10.0 Å apart. There, at one mean-value k-point, away from Γ, VASP relaxed five defect structures with PBEsol, and then, with r²SCAN, the best at each charge that the defect held. A relaxation stops, often at its first step in the second functional, once it is predicted to gain under 4 meV more in the first or 8 meV in the second, and that gain is counted. One that runs out of steps may have up to 50 meV left. The size correction (after Kumagai and Oba) uses a static permittivity of 7.9 to 15.1 by axis.", "In our tests on nine oxides of Zn, Cd or main-group metals, DD-RSH-CAM's gap was always wider than the measured one, by 0.7 eV on average. So this gap may be too wide, and levels may lie nearer one edge or both than is given.", "The remaining notes are on the crystal's structure and ground state.", "The gap in r²SCAN is typically 20 to 30% too narrow, by our tests."], "caution": "Some of these results are doubtful; see the notes after them.", "values": {"host_band_gap_eV": 3.0, "stable_charges": null, "transition_levels": [{"charges": "+2/0", "above_valence_band_eV": null, "below_conduction_band_eV": null}]}, "structure": {"cell": {"a": 3.449, "c": 18.302}, "sites": [["K", "3a", 0, 0, 0], ["Tl", "3b", 0, 0, 0.5], ["O", "6c", 0, 0, 0.232]], "relaxed_in": "r²SCAN", "starting_structure": "a calculated one from the Materials Project"}, "ground_state": {"method": "r²SCAN", "program": "our DFT code", "energy_above_hull_meV_per_atom": 0, "magnetic_order": "none"}, "notes_on_the_results": {"notes": ["VASP then ran DD-RSH-CAM on two of the defect's structures and on the perfect cell, with the atoms held. Those are the states that were stable in r²SCAN or might become so, and the hybrid hasn't tested any other charge. The valence-band top is the perfect cell's highest level, moved by r²SCAN's step from its k-point to the true top, and the gap of 3.0 eV is DD-RSH-CAM's by our DFT code. These values leave out spin–orbit coupling, which narrows the ground state's gap by 0.05 eV. DD-RSH-CAM's share of exact exchange falls from 100% at short range to 22% at long range, which is the inverse of the crystal's electronic permittivity, and is half way between at 0.4 Å.", "As the Fermi level rises through the gap, the defect's charge seems to go from +2 to 0. (+2/0) isn't settled: at a charge of +1, the search for a trapped electron found only one that has at most a quarter of its orbital on any one atom, and whose depth this method can't give. Such a carrier can still be a small polaron that one atom shares with its neighbours. By r²SCAN or r²SCAN+rVV10, with the self-interaction taken out, most that we examined had over two thirds of their orbital on seven atoms. Whatever that state's energy, the charges +2 and 0 cross 2.75 eV above the valence-band top and 0.25 eV below the conduction-band bottom. The charge of 0 may not be stable at all, since the state at a charge of +1 may lie lower. No negative state was found to be stable in the gap.", "Counting from the valence-band top, the study from r²SCAN's energies, in HSE06's gap of 2.1 eV, has (+2/0) unsettled at 1.91 eV. Not all of that study's levels are settled.", "At a charge of +2, its 3 nearest Tl (at first 2.32 Å away) move about 0.2 Å outwards, and its 3 nearest K (at first 2.72 Å away) move about 0.05 Å outwards. At a charge of 0, its 3 nearest Tl (at first 2.32 Å away) move about 0.05 Å outwards, and its 3 nearest K (at first 2.72 Å away) move about 0.05 Å outwards.", "No run was made at a negative charge, since the search stops where PBEsol shows no level of the defect's own for more electrons, so such a state isn't ruled out."]}, "run_times": {"this_property": ["Our DFT code, r²SCAN DFPT permittivity and Born charges with their ground state (4 atoms, 432 k-points, further k-points of its own for the field's response): 28 s on 4 vCPUs (AMD EPYC).", "Our DFT code, RPA@r²SCAN dielectric matrix at one q-point with its ground state (4 atoms, 16 k-points, 564 empty bands, 150 eV screening cutoff): 4 s on 4 vCPUs (Intel Xeon).", "Our DFT code, DD-RSH-CAM single point (4 atoms, 256 k-points): 12 s on 16 vCPUs (AMD EPYC).", "Our DFT code, r²SCAN single point (4 atoms, 196 k-points): 5 s on 4 vCPUs (AMD EPYC).", "Our DFT code, HSE06 single point (4 atoms, 256 k-points): 10 s on 16 vCPUs (AMD EPYC).", "Our DFT code, r²SCAN single point with band energies (4 atoms, 432 k-points, bands at 4 k-points): 5 s on 4 vCPUs (AMD EPYC).", "Our DFT code, r²SCAN DFPT Γ-point phonons, permittivity and Born charges with their ground state (4 atoms, 432 k-points, further k-points of its own for the field's response): 13 s on 16 vCPUs (AMD EPYC).", "pydefect, finite-size charge corrections, 9 runs: 2 to 3 s each on 4 vCPUs, summing to 20 s.", "Its runs, timed or not, include those on the perfect crystal, and the semilocal search for the defect's structures."]}}